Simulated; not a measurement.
{"material": "amorphous SiO₂/largely crystalline HfO₂ with an oxide layer of Zr, at 10.9×10¹⁴ cations/cm²", "family": "thinner and thicker dipole layers between amorphous silica and largely crystalline hafnia", "design": {"dopant": "Zr", "codopant": null, "share": 50, "cations": 12}, "added_cations_1e14_per_cm2": {"Zr": 10.88}, "method": "Learned potentials made this structure. NEP89 quenched the two films, and PET-MAD relaxed them, and then, with every mass set to 25 u, melted the middle of the stack at 5000 K, held it at 3200 K for 4.5 ps, cooled it to 1400 K in 9 ps and then to 100 K, and relaxed it. r²SCAN at 500 eV (PAW, Γ point, dipole correction) then relaxed it for up to 12 steps, towards 0.12 eV/Å. Atoms tagged 0 stayed where the potentials put them, and those tagged 2 moved as one body. The undoped stacks' and crystalline oxides' values were calculated beforehand in the DFT code, with the same PAW files. A threshold shift is the vacuum step of a blank, which is the same stack with a layer of HfO₂, less this stack's. The blank's layer has as many cations as this one. What HSE06 adds to the blank is taken from a blank with eight. No cell was tested for whether bonds still join the silica to the hafnia.", "check_against_measurements": "At this dose the method failed its check. With La, Al and Y, mean shifts from the blank were 0.37 V off, where predicting no shift gives 0.29, though the three came out in the measured order. From the stack with no layer, which wasn't the check's zero, they were 0.20 V off. The measured values were interpolated or scaled from other doses, and the other elements and quantities are unchecked at this one. No measured shift was compared for Zr.", "limits": "There is no silicon channel, gate metal or fixed charge, and the layer was put at the interface by hand. The potentials have no explicit long-range electrostatics. PET-MAD's energies favour large dipoles more than r²SCAN's do, so it probably exaggerates differences between layers. The slab's free faces can set its gap. The melt's height is fixed by an assumed volume for each oxide, which the added thickness mostly repeats.", "note": "This is one small glass. Its step scatters from glass to glass by 0.6 to 1.2 V, depending on the layer, so only the mean of many is a prediction. A state's shares are as the DFT code divides it among the atoms, and another division would give other shares.", "zero_of_the_shifts": "The blank only adds HfO₂ to HfO₂, which should shift nothing, yet its vacuum step lies 0.41 ± 0.05 V from that of the stack with no layer, for an unknown cause. So the zero of these shifts is unsure by about that much, and those from the blank were mostly more negative than the measured ones. This layer's mean shift is negative from the blank and positive from the stack with no layer, so the calculation doesn't show which way it moves a threshold.", "threshold_shift_of_all_cells_V": {"mean": -0.118, "standard_error": 0.066, "cells": 128, "mean_from_the_stack_with_no_layer": 0.292}, "r2SCAN": {"vacuum_step_hafnia_less_silica_eV": -0.961, "slab_gap_eV": 4.388, "highest_filled_state_shares": {"O": 0.95, "Si": 0.0, "Hf": 0.01, "Zr": 0.04}, "lowest_empty_state_shares": {"O": 0.39, "Si": 0.0, "Hf": 0.58, "Zr": 0.02}, "threshold_shift_V": -0.51, "largest_force_left_eV_per_angstrom": 0.085, "dopants": {"Zr": {"effective_coordination_number": 5.15, "oxygen_bond_angstrom": 2.074, "share_of_its_oxygens_on_Si": 0.32, "share_of_its_oxygens_on_Hf": 0.44}}, "Si_O_Si_bridges": 42, "oxygens_on_one_Si": 12, "O_O_bonds": 0}, "structure_from_the_learned_potentials": {"cell_angstrom": [10.5, 10.5, 30.0], "elements": "O O O O O Si Si O Si Si Si O Si Si O O O Si O Si Si O O Si Si Si O O O O O Si O O O O O O O O Si O O O Si O O O O O O O O Si O O O Si Si O Si Si Si O Si O Si O O O O O Hf O O O Hf O Hf O O O O O O O Hf O O O Hf Hf O O O O Hf O O O O O O Hf Hf O Hf O Hf O O Hf O O Hf Hf O O Hf O Hf O Hf O Hf O Hf O O Hf O Hf O O Hf O O O O O O O Hf Hf O Zr Zr O O O O O Zr Zr O Zr O O Zr O O O Zr Zr O Zr O O O Zr O O O O Zr O O O Zr O", "tags": "101011000000111100101101001100010011001110100001010111001011010010110110211222221212112212212221212111111112222111222112211211122212121221211211111111111111111111111111111111111111", "positions_angstrom": [[9.292, 8.353, 10.335], [6.463, 9.793, 5.081], [9.282, 1.179, 13.668], [7.145, 3.904, 5.462], [4.671, 6.052, 11.653], [9.314, 1.004, 8.804], [5.062, 9.721, 5.919], [4.737, 3.018, 6.005], [2.286, 0.317, 5.999], [1.471, 7.931, 7.268], [6.609, 5.971, 8.354], [3.157, 4.156, 7.735], [3.186, 6.494, 11.113], [9.059, 5.142, 11.762], [1.037, 8.237, 8.826], [2.801, 7.576, 14.885], [5.326, 6.929, 7.98], [5.747, 4.28, 6.197], [5.734, 3.708, 11.623], [3.699, 2.698, 7.195], [0.236, 9.014, 9.99], [4.707, 1.534, 11.004], [3.79, 0.089, 5.363], [6.246, 5.284, 15.68], [8.681, 3.822, 6.03], [6.807, 9.943, 8.348], [10.299, 0.071, 9.706], [1.273, 9.134, 11.265], [4.597, 8.189, 5.809], [6.177, 4.528, 7.748], [0.676, 4.201, 8.374], [3.675, 1.579, 9.779], [8.748, 3.639, 7.65], [8.982, 10.395, 5.142], [9.639, 6.408, 12.589], [6.608, 5.755, 9.927], [1.889, 9.407, 6.71], [8.011, 6.479, 7.634], [9.575, 2.409, 9.65], [7.706, 0.784, 8.737], [2.2, 4.161, 9.06], [4.516, 2.015, 8.414], [3.876, 2.528, 13.322], [9.978, 0.842, 7.358], [9.97, 1.032, 5.742], [5.452, 10.163, 7.458], [8.366, 7.775, 5.319], [2.475, 2.724, 9.823], [2.732, 6.909, 7.015], [3.699, 9.552, 12.397], [0.962, 0.732, 5.135], [3.404, 7.924, 10.33], [3.054, 0.055, 9.865], [2.954, 9.347, 10.986], [9.45, 2.54, 5.383], [2.49, 1.681, 6.872], [7.456, 5.479, 12.209], [7.912, 9.303, 5.66], [7.918, 9.073, 10.891], [6.758, 9.11, 9.719], [9.066, 6.73, 6.374], [6.048, 5.257, 11.372], [4.341, 6.862, 6.67], [4.889, 5.607, 5.765], [5.135, 2.367, 12.327], [9.337, 5.275, 5.692], [9.677, 3.924, 8.963], [6.207, 9.092, 14.349], [0.046, 7.358, 6.704], [2.57, 5.386, 10.046], [9.27, 5.017, 10.091], [7.828, 9.237, 7.294], [9.6, 9.298, 23.379], [1.621, 2.308, 21.077], [2.751, 5.21, 16.661], [0.213, 0.548, 23.1], [6.932, 7.547, 24.47], [5.781, 2.298, 24.909], [4.341, 2.296, 23.39], [2.972, 9.289, 24.852], [9.372, 9.334, 21.184], [0.528, 5.798, 24.915], [5.542, 3.904, 15.212], [5.781, 5.801, 24.909], [9.175, 0.561, 19.311], [9.321, 2.27, 21.286], [6.933, 4.048, 24.475], [2.971, 5.792, 24.863], [3.671, 9.238, 21.187], [0.214, 4.046, 23.103], [9.598, 2.298, 23.382], [2.91, 7.392, 20.74], [2.935, 0.546, 22.904], [5.461, 4.046, 23.093], [2.972, 2.288, 24.868], [4.166, 5.749, 21.189], [9.599, 5.798, 23.378], [4.172, 2.329, 21.303], [0.529, 2.295, 24.919], [6.893, 2.225, 20.407], [6.525, 7.484, 19.062], [7.944, 7.69, 16.108], [9.852, 9.552, 17.311], [5.486, 2.323, 18.833], [0.018, 6.058, 19.586], [7.044, 4.384, 18.915], [10.451, 9.32, 19.325], [5.462, 7.544, 23.084], [4.344, 5.794, 23.389], [2.938, 7.534, 22.904], [8.22, 2.302, 24.847], [7.791, 7.656, 20.752], [7.408, 0.76, 15.436], [6.798, 5.794, 20.957], [1.681, 7.543, 24.489], [1.679, 4.043, 24.495], [8.189, 4.048, 22.89], [1.754, 3.229, 18.776], [5.456, 5.776, 19.34], [8.188, 0.552, 22.89], [6.929, 0.548, 24.473], [9.329, 5.889, 21.213], [3.06, 0.638, 20.72], [8.22, 9.298, 24.84], [2.887, 3.875, 20.701], [4.16, 0.52, 14.994], [7.872, 0.467, 20.884], [2.936, 4.036, 22.911], [0.53, 9.296, 24.916], [4.346, 9.294, 23.381], [9.495, 3.672, 12.227], [1.681, 0.544, 24.491], [6.983, 2.27, 17.384], [0.217, 7.548, 23.094], [7.998, 4.055, 20.796], [5.781, 9.298, 24.902], [8.221, 5.802, 24.842], [1.045, 7.904, 20.306], [8.191, 7.546, 22.887], [6.996, 10.004, 17.899], [6.786, 9.359, 20.983], [5.459, 0.548, 23.088], [2.657, 3.317, 17.003], [2.981, 7.12, 16.915], [2.162, 6.744, 12.326], [9.901, 1.732, 11.974], [4.216, 9.109, 14.42], [8.277, 0.074, 11.476], [7.262, 8.283, 12.118], [9.097, 8.916, 13.902], [9.709, 2.306, 17.523], [1.768, 9.805, 14.173], [8.562, 3.973, 17.555], [7.73, 10.374, 13.566], [9.614, 4.044, 19.532], [1.15, 7.947, 13.619], [9.182, 7.636, 19.162], [0.114, 7.004, 15.023], [9.864, 7.49, 16.722], [1.77, 2.369, 15.547], [1.7, 5.502, 20.493], [4.386, 2.336, 17.023], [8.47, 0.615, 17.154], [6.346, 8.262, 17.19], [6.254, 6.368, 14.49], [0.17, 2.142, 19.639], [1.23, 7.684, 17.728], [5.601, 5.992, 17.055], [3.774, 7.032, 18.919], [7.96, 7.243, 13.745], [4.375, 0.786, 19.264], [1.278, 1.588, 12.341], [4.332, 3.988, 19.17], [6.245, 1.59, 13.25], [2.342, 1.278, 14.005], [7.81, 4.834, 15.957], [9.889, 5.622, 17.638], [1.349, 0.271, 19.571], [5.674, 1.936, 15.393], [4.472, 8.55, 16.53]]}, "structure_after_r2SCAN": {"cell_angstrom": [10.5, 10.5, 30.0], "elements": "O O O O O Si Si O Si Si Si O Si Si O O O Si O Si Si O O Si Si Si O O O O O Si O O O O O O O O Si O O O Si O O O O O O O O Si O O O Si Si O Si Si Si O Si O Si O O O O O Hf O O O Hf O Hf O O O O O O O Hf O O O Hf Hf O O O O Hf O O O O O O Hf Hf O Hf O Hf O O Hf O O Hf Hf O O Hf O Hf O Hf O Hf O Hf O O Hf O Hf O O Hf O O O O O O O Hf Hf O Zr Zr O O O O O Zr Zr O Zr O O Zr O O O Zr Zr O Zr O O O Zr O O O O Zr O O O Zr O", "tags": "101011000000111100101101001100010011001110100001010111001011010010110110211222221212112212212221212111111112222111222112211211122212121221211211111111111111111111111111111111111111", "positions_angstrom": [[9.288, 8.306, 10.245], [6.463, 9.793, 5.081], [9.168, 1.081, 13.675], [7.145, 3.904, 5.462], [4.656, 5.974, 11.629], [9.319, 0.988, 8.804], [5.062, 9.721, 5.919], [4.737, 3.018, 6.005], [2.286, 0.317, 5.999], [1.471, 7.931, 7.268], [6.609, 5.971, 8.354], [3.157, 4.156, 7.735], [3.187, 6.47, 11.082], [9.072, 5.152, 11.748], [1.07, 8.206, 8.821], [2.721, 7.375, 14.816], [5.326, 6.929, 7.98], [5.747, 4.28, 6.197], [5.76, 3.628, 11.729], [3.699, 2.698, 7.195], [0.234, 8.986, 9.951], [4.824, 1.478, 10.902], [3.79, 0.089, 5.363], [6.17, 4.878, 15.604], [8.681, 3.822, 6.03], [6.807, 9.943, 8.348], [10.312, 0.031, 9.655], [1.247, 9.079, 11.228], [4.597, 8.189, 5.809], [6.177, 4.528, 7.748], [0.676, 4.201, 8.374], [3.69, 1.559, 9.773], [8.748, 3.639, 7.65], [8.982, 10.395, 5.142], [9.639, 6.438, 12.534], [6.582, 5.675, 9.92], [1.889, 9.407, 6.71], [8.011, 6.479, 7.634], [9.585, 2.39, 9.65], [7.708, 0.778, 8.741], [2.202, 4.148, 9.052], [4.516, 2.015, 8.414], [3.808, 2.258, 13.188], [9.978, 0.842, 7.358], [9.97, 1.032, 5.742], [5.452, 10.163, 7.458], [8.366, 7.775, 5.319], [2.506, 2.728, 9.837], [2.732, 6.909, 7.015], [3.602, 9.605, 12.415], [0.962, 0.732, 5.135], [3.444, 7.924, 10.362], [3.023, 0.054, 9.876], [2.913, 9.335, 10.989], [9.45, 2.54, 5.383], [2.49, 1.681, 6.872], [7.451, 5.474, 12.171], [7.912, 9.303, 5.66], [7.937, 9.037, 10.815], [6.748, 9.076, 9.686], [9.066, 6.73, 6.374], [6.03, 5.164, 11.369], [4.341, 6.862, 6.67], [4.889, 5.607, 5.765], [5.149, 2.217, 12.311], [9.337, 5.275, 5.692], [9.682, 3.905, 8.96], [6.184, 8.65, 14.202], [0.046, 7.358, 6.704], [2.57, 5.399, 9.995], [9.271, 5.0, 10.083], [7.828, 9.237, 7.294], [9.603, 8.796, 23.208], [1.628, 1.814, 20.894], [2.73, 4.9, 16.548], [0.216, 0.047, 22.929], [6.934, 7.046, 24.299], [5.783, 1.796, 24.738], [4.344, 1.794, 23.219], [2.975, 8.788, 24.681], [9.379, 8.84, 21.016], [0.531, 5.297, 24.744], [5.365, 3.532, 15.213], [5.784, 5.3, 24.738], [9.216, 0.077, 19.146], [9.344, 1.767, 21.119], [6.935, 3.547, 24.304], [2.974, 5.291, 24.692], [3.66, 8.742, 21.03], [0.216, 3.545, 22.932], [9.6, 1.797, 23.211], [2.884, 6.904, 20.586], [2.938, 0.045, 22.734], [5.463, 3.544, 22.923], [2.974, 1.787, 24.697], [4.154, 5.263, 21.024], [9.602, 5.297, 23.207], [4.191, 1.843, 21.09], [0.531, 1.794, 24.748], [6.912, 1.734, 20.268], [6.475, 7.04, 19.0], [7.841, 7.279, 15.992], [9.815, 9.082, 17.161], [5.435, 1.83, 18.777], [0.012, 5.568, 19.42], [7.027, 3.93, 18.778], [10.484, 8.817, 19.157], [5.465, 7.043, 22.913], [4.346, 5.293, 23.218], [2.941, 7.032, 22.733], [8.222, 1.8, 24.676], [7.798, 7.17, 20.616], [7.288, 0.276, 15.382], [6.795, 5.301, 20.83], [1.683, 7.042, 24.318], [1.681, 3.542, 24.324], [8.191, 3.546, 22.72], [1.727, 2.788, 18.591], [5.439, 5.31, 19.215], [8.191, 0.051, 22.719], [6.932, 0.047, 24.302], [9.335, 5.386, 21.047], [3.056, 0.124, 20.542], [8.222, 8.797, 24.669], [2.871, 3.393, 20.54], [4.15, 0.172, 14.916], [7.896, -0.036, 20.712], [2.938, 3.534, 22.74], [0.532, 8.794, 24.746], [4.348, 8.793, 23.21], [9.468, 3.682, 12.252], [1.683, 0.042, 24.32], [6.931, 1.813, 17.295], [0.219, 7.047, 22.924], [7.991, 3.572, 20.636], [5.783, 8.796, 24.732], [8.223, 5.3, 24.671], [1.013, 7.4, 20.2], [8.193, 7.044, 22.717], [7.009, 9.548, 17.883], [6.802, 8.871, 20.878], [5.461, 0.046, 22.917], [2.708, 2.99, 16.88], [2.882, 6.799, 16.803], [2.141, 6.685, 12.27], [9.804, 1.72, 12.003], [4.175, 8.778, 14.371], [8.326, 0.024, 11.409], [7.281, 8.293, 12.055], [9.032, 8.706, 13.967], [9.66, 1.823, 17.339], [1.566, 9.561, 14.088], [8.525, 3.499, 17.399], [7.738, 10.173, 13.485], [9.588, 3.542, 19.358], [0.946, 7.728, 13.546], [9.155, 7.142, 18.993], [0.159, 6.646, 15.0], [9.764, 7.027, 16.628], [1.837, 2.045, 15.432], [1.694, 5.01, 20.326], [4.342, 1.853, 16.98], [8.46, 0.136, 17.041], [6.284, 7.847, 17.169], [6.128, 5.965, 14.416], [0.173, 1.658, 19.465], [1.129, 7.278, 17.683], [5.609, 5.599, 16.991], [3.746, 6.607, 18.769], [7.678, 7.124, 13.735], [4.376, 0.239, 19.104], [1.16, 1.433, 12.287], [4.294, 3.536, 18.999], [6.232, 1.395, 13.227], [2.324, 0.956, 13.86], [7.718, 4.365, 15.825], [9.868, 5.132, 17.475], [1.365, -0.228, 19.389], [5.642, 1.567, 15.397], [4.452, 8.186, 16.448]]}, "run_times": ["melt and quench of 2 cells with the learned potential PET-MAD, 64 runs (180 atoms): 3,702 to 5,894 s each on 4 vCPUs (AMD EPYC, Intel Xeon).", "r²SCAN relaxation, 128 runs (180 atoms): 91 to 1,520 s each on 16 vCPUs (AMD EPYC, Intel Xeon).", "HSE06 single point, 4 runs (180 atoms): 464 to 622 s each on 16 vCPUs (AMD EPYC)."]}